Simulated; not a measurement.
{"formula": "Cs2YPaSe4", "space_group": "P2/m", "property": "plasma frequency and Fermi velocity", "method": {"name": "r²SCAN+rVV10", "program": "The DFT code and BoltzTraP2 26.3.1", "known_error": "In our tests on 28 metals, its plasma frequencies missed the measured ones by 13% in the median and were mostly too high, most of all in the magnets Fe and FeSn, at 1.7 and 2.6 times the measured."}, "notes": ["BoltzTraP2 interpolated the bands from 318 irreducible k-points. The sums over the Fermi surface are at 300 K, without spin–orbit coupling. The plasma frequency is Drude's, unscreened. All electrons are taken to have one mean free path λ, which isn't calculated. Correlations that make electrons heavier are left out.", "In reality an actinide's 5f bands are much changed by spin–orbit coupling and by correlation, which are left out, so these figures are only a rough guide wherever those bands reach the Fermi level.", "These are the figures of the magnetic order that is given, and can change much with that order.", "The remaining notes are on the crystal's structure and ground state.", "Few compounds of Pa have been made, so a missing competing phase is likelier than usual.", "A partly filled 5f shell has several states in r²SCAN, and a calculation can end in one that is up to 0.1 eV per atom above the lowest, with another gap and another ranking of the magnetic orders.", "r²SCAN puts the filled 5f levels of protactinium too high and the empty ones too low, which can close a gap.", "r²SCAN+rVV10 can give a metal moments that are too large, or that the real one lacks, and can choose the wrong order."], "caution": "The crystal's structure or ground state is in some doubt; see the notes after the results.", "values": {"plasma_frequency_eV": 0.77, "rms_fermi_velocity_1e5_m_per_s": 1.14, "resistivity_times_mean_free_path_1e-16_ohm_m2": 140, "lowest_plasma_frequency_eV": 0.35, "highest_plasma_frequency_eV": 1.0, "resistivity_times_mean_free_path_along_best_axis_1e-16_ohm_m2": 86.9, "resistivity_times_mean_free_path_along_worst_axis_1e-16_ohm_m2": 742}, "structure": {"cell": {"a": 7.363, "b": 4.218, "c": 8.705, "beta": 106.18}, "sites": [["Cs", "1a", 0, 0, 0], ["Cs", "1e", 0.5, 0.5, 0], ["Y", "1f", 0, 0.5, 0.5], ["Pa", "1g", 0.5, 0, 0.5], ["Se", "2m", 0.2264, 0, 0.6885], ["Se", "2n", 0.2652, 0.5, 0.3086]], "relaxed_in": "r²SCAN+rVV10", "starting_structure": "a calculated one from the Alexandria database"}, "ground_state": {"method": "r²SCAN+rVV10", "program": "dft", "energy_above_hull_meV_per_atom": 16, "magnetic_order": "antiferromagnetic"}, "notes_on_the_results": {"notes": ["The plasma frequency is 1.00 eV at 2° from a, 0.80 along b and 0.35 at 2° from the normal to the ab plane, with a root mean square of 0.77. On their own k-mesh, these sums have 0.57 states per eV and atom at the Fermi level.", "The resistivity times λ is 86.9 × 10⁻¹⁶ Ω m² along a, 116 along b and 742 normal to the ab plane, with a harmonic mean of 140.", "The remaining notes are on the crystal's structure and ground state.", "The ground state's moments on protactinium are the spins alone, without the orbital moments that spin–orbit coupling brings. The real moments on protactinium, and their order, may be quite different, or they may vanish."]}, "run_times": {"this_property": ["r²SCAN+rVV10 single point with band energies, 5 runs (16 atoms, 192 k-points, spin-polarised): from 82 s (bands at 46 k-points) to 2.8 min (bands at 320 k-points) on 16 vCPUs (Intel Xeon), summing to 11 min.", "BoltzTraP2, band interpolation and Boltzmann transport, 3 runs (16 atoms, 12 bands): from 2 s (46 irreducible k-points) to 2 s (318 irreducible k-points) on 4 vCPUs (AMD EPYC), summing to 6 s.", "Together these used 3.0 vCPU-hours."]}}